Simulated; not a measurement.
{"formula": "FeIr5", "space_group": "Amm2", "property": "plasma frequency and Fermi velocity", "method": {"name": "r²SCAN", "program": "The DFT code and BoltzTraP2 26.3.1", "known_error": "In our tests on 28 metals, its plasma frequencies missed the measured ones by 13% in the median and were mostly too high, most of all in the magnets Fe and FeSn, at 1.7 and 2.6 times the measured."}, "notes": ["BoltzTraP2 interpolated the bands from 2810 irreducible k-points. The sums over the Fermi surface are at 300 K, without spin–orbit coupling. The plasma frequency is Drude's, unscreened. All electrons are taken to have one mean free path λ, which isn't calculated. Correlations that make electrons heavier are left out.", "These are the figures of the magnetic order that is given, and can change much with that order.", "The remaining notes are on the crystal's structure and ground state.", "r²SCAN puts the magnetic metals Cr, Fe and Co too low in energy beside many of their compounds, so one that has been made can seem unstable, most of all where that element is among its competing phases.", "r²SCAN can give a metal moments that are too large, or that the real one lacks, and can choose the wrong order."], "caution": "The crystal's structure or ground state is in some doubt; see the notes after the results.", "structure": {"cell": {"a": 4.361, "b": 2.725, "c": 14.083}, "sites": [["Fe", "2a", 0, 0, 0], ["Ir", "2a", 0, 0, 0.3339], ["Ir", "2a", 0, 0, 0.6623], ["Ir", "2b", 0.5, 0, 0.1079], ["Ir", "2b", 0.5, 0, 0.4448], ["Ir", "2b", 0.5, 0, 0.7782]], "relaxed_in": "r²SCAN", "starting_structure": "a calculated one from the Alexandria database"}, "values": {"plasma_frequency_eV": 5.34, "rms_fermi_velocity_1e5_m_per_s": 4.05, "resistivity_times_mean_free_path_1e-16_ohm_m2": 7.84, "lowest_plasma_frequency_eV": 3.83, "highest_plasma_frequency_eV": 6.65, "resistivity_times_mean_free_path_along_best_axis_1e-16_ohm_m2": 5.59, "resistivity_times_mean_free_path_along_worst_axis_1e-16_ohm_m2": 14.5, "spin_polarisation_of_current_percent": -1}, "ground_state": {"method": "r²SCAN", "program": "dft", "energy_above_hull_meV_per_atom": 71, "magnetic_order": "ferromagnetic"}, "notes_on_the_results": {"notes": ["The plasma frequency is 6.65 eV along b, 5.17 along a and 3.83 along c, with a root mean square of 5.34.", "The resistivity times λ is 5.59 × 10⁻¹⁶ Ω m² along b, 7.44 along a and 14.5 along c, with a harmonic mean of 7.84.", "The mean plasma frequency is 3.75 eV for the majority spin and 3.80 eV for the minority spin, which add in squares. In these sums the two spins have 0.50 and 0.43 states per eV and atom, with root-mean-square velocities of 3.87 and 4.26 × 10⁵ m/s. With one relaxation time, the current's spin polarisation is 1%, in favour of the minority spin.", "The remaining notes are on the crystal's structure and ground state.", "Another structure of this formula, one from Alexandria in space group Cmmm, lies 49 meV per atom below the crystal."]}, "run_times": {"this_property": ["r²SCAN single point with band energies, 12 runs (6 atoms, 1,280 k-points, spin-polarised): from 19 s (bands at 170 k-points) to 33 s (bands at 320 k-points) on 16 vCPUs (AMD EPYC), summing to 5.7 min.", "BoltzTraP2, band interpolation and Boltzmann transport, 4 runs (6 atoms): from 11 s (20 bands, 170 irreducible k-points) to 58 s (20 bands, 2,810 irreducible k-points) on 4 vCPUs (AMD EPYC), summing to 1.7 min.", "Together these used 98 vCPU-minutes."]}}